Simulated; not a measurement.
{"formula": "PdGe2", "space_group": "Cmce", "property": "relaxed structure and formation energy", "method": {"name": "r²SCAN", "program": "dft", "known_error": "On alloys and other crystals with few anions or none in our tests, it missed measured formation enthalpies by 0.05 eV per atom and volumes by 1.5% on average. Its competing phases and elements may have used any of our builds. Put on one zero, their energies agreed within 0.13 meV per atom in nine of ten, but about one magnetic run in fifty ended in another state."}, "notes": ["A learned potential took the relaxation's first steps, and DFT finished it. No distortion of lower symmetry was looked for, except any that an order of spins or orbitals brings, so the crystal may be unstable against one.", "The hull is built from a list of measured and predicted phases of these elements, in the same method. Most of those were relaxed by a learned potential and then loosely by DFT, which in a few left the potential's cell as it was.", "In our tests the cohesive energies of 22 transition metals missed by 0.4 eV per atom on average, and a compound carries its elements' errors in proportion.", "The states at the Fermi level are averaged over about 0.1 eV.", "A label such as Ge1 counts that element's sites, in the structure's order.", "The formation energy is relative to fcc Pd (ferromagnetic in r²SCAN, unlike the real metal; the moments lower that metal by about 10 meV per Pd atom) and diamond Ge."], "structure": {"cell": {"a": 11.619, "b": 5.998, "c": 5.989}, "sites": [["Pd", "8d", 0.1173, 0, 0], ["Ge", "8e", 0.25, 0.2442, 0.25], ["Ge", "8f", 0, 0.1493, 0.3495]], "relaxed_in": "r²SCAN", "before_relaxation": {"source": "a calculated one from the Alexandria database", "space_group": "Cmce", "cell": {"a": 11.771, "b": 6.037, "c": 6.05}, "sites": [["Pd", "8d", 0.1171, 0, 0], ["Ge", "8e", 0.25, 0.2468, 0.25], ["Ge", "8f", 0, 0.1494, 0.3483]]}}, "values": {"formation_energy_eV_per_atom": -0.142, "energy_above_hull_meV_per_atom": 137, "cohesive_energy_eV_per_atom": 4.09, "band_gap_eV": 0.0, "states_at_fermi_level_per_eV_per_atom": 0.34, "unenhanced_sommerfeld_coefficient_mJ_per_K2_per_mol_of_atoms": 0.8, "density_g_per_cm3": 8.01, "volume_Å3_per_atom": 17.39, "magnetic_order": "none", "dimensions_of_bonding": 3, "is_polar": false, "nearest_neighbours_Å": {"Ge–Ge": 2.54, "Pd–Ge": 2.6}, "neighbours": {"Pd": "8 Ge at 2.60 to 2.66 Å and 1 Pd at 2.73 Å", "Ge1": "4 Pd (2 at 2.60 and 2 at 2.64 Å) and 6 Ge (4 at 3.00 and 2 at 3.02 Å)", "Ge2": "3 Ge (1 at 2.54 and 2 at 3.02 Å) and 4 Pd (2 at 2.65 and 2 at 2.66 Å)"}, "lowest_mixture_of_other_formulas": [{"formula": "PdGe", "space_group": "Pnma", "share_of_atoms": 0.667, "formation_energy_eV_per_atom": -0.418, "structure_is_from": "the Materials Project"}, {"formula": "Ge", "share_of_atoms": 0.333}], "energy_above_that_mixture_meV_per_atom": 137}, "notes_on_the_results": {"notes": ["Another structure of this formula, one built by analogy with a form of PtGe₂, in space group Pnnm, lies 32 meV per atom below the crystal. That structure has a formation energy of −0.174 eV per atom and 17.6 Å³ per atom, and is listed with 6 atoms in its primitive cell. On its own mesh of k-points, that structure's gap is zero in r²SCAN.", "No lower state came from starting with parallel spins."]}, "run_times": {"relaxation_and_ground_state": ["The learned potential PET-MAD, first guess at the structure, which DFT may not use (12 atoms): 14 s on 4 vCPUs (AMD EPYC).", "r²SCAN single point, 4 runs (12 atoms): from 12 s (144 k-points, light settings) to 21 s (144 k-points, spin-polarised, light settings) on 4 vCPUs, summing to 67 s.", "r²SCAN single point (12 atoms, 560 k-points): 12 s on 16 vCPUs (AMD EPYC).", "r²SCAN relaxation, 2 runs (12 atoms): 10 s (200 k-points, 5 steps) and 14 s (560 k-points, 4 steps) on 16 vCPUs (AMD EPYC).", "r²SCAN single point with band energies (12 atoms, 240 k-points, bands at 186 k-points): 16 s on 16 vCPUs (AMD EPYC).", "Together these used 19 vCPU-minutes."]}}